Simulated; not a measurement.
{"formula": "YSeS", "space_group": "Immm", "property": "electric field gradients and quadrupole couplings", "method": {"name": "r²SCAN", "program": "dft", "known_error": "In our tests on 74 crystals, 83 quadrupole couplings of various elements lay typically 10% from the measured ones, and within 25% four times in five, though small ones can be far off."}, "notes": ["The gradients are for atoms at rest. Vzz is the tensor's principal value of largest size. A coupling is the size of eQVzz/h, for the isotope's tabulated quadrupole moment Q (Stone, IAEA, INDC(NDS)-0833, 2021)."], "values": {"sites": {"Y": {"Vzz_1e21_V_per_m2": 2.44, "asymmetry": 0.11}, "Se": {"Vzz_1e21_V_per_m2": 57.2, "asymmetry": 0.06}, "S": {"Vzz_1e21_V_per_m2": -1.4, "asymmetry": 0.52, "Vzz_axis": "along a", "isotope": "33S", "quadrupole_coupling_size_MHz": 2.34, "highest_NQR_line_MHz": 1.22}}}, "structure": {"cell": {"a": 4.036, "b": 5.431, "c": 13.13}, "sites": [["Y", "4i", 0, 0, 0.3449], ["Se", "4g", 0, 0.2801, 0], ["S", "4j", 0.5, 0, 0.2116]], "relaxed_in": "r²SCAN", "starting_structure": "a calculated one from the Alexandria database"}, "ground_state": {"method": "r²SCAN", "program": "dft", "energy_above_hull_meV_per_atom": 16, "magnetic_order": "none"}, "notes_on_the_results": {"notes": ["By Löwdin's projections, S's p orbital along the axis of Vzz holds 1.61 electrons, and the two across it 1.60 each on average. These counts move charge from anions to cations, so they compare only between sites with like neighbours, and to about 0.03 electron. In our tests an imbalance of under 0.2 electron followed the gradient poorly.", "The remaining notes are on the crystal's structure and ground state.", "An estimate puts this formula's other structure higher. It rests on a stored DFT result in the DFT code's r²SCAN+rVV10, shifted by a fit to the scale of the DFT code's r²SCAN. Only the shift depends on a structure that a learned potential relaxed.", "At its size, the gap in r²SCAN is typically 20 to 40% too narrow, by our tests, and can be under half the real one."]}, "run_times": {"this_property": ["r²SCAN single point with electric field gradients (6 atoms, 243 k-points): 8 s on 4 vCPUs (AMD EPYC).", "r²SCAN single point (6 atoms, 243 k-points): 9 s on 4 vCPUs (AMD EPYC).", "Together these used 68 vCPU-seconds."]}}